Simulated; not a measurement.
{"formula": "CoRh3Zn2", "space_group": "P4/mmm", "property": "magnetocrystalline anisotropy and orbital moments", "method": {"name": "r²SCAN with spin–orbit coupling, in the projected form, by second variation, summed by tetrahedra", "program": "dft", "known_error": "On 20 ferromagnetic metals in our tests, given their measured structures and orders, it had the measured easy direction for 16 and the anisotropy constant within a factor of two for 10, but another order can reverse its sign. r²SCAN has no unique form for spins that can tilt. On 60 random magnets with small cells, in the DFT code but with smearing, older PAW data and coarser k-meshes, the spin–orbit part in its multicollinear form, which we trust less, differed from the projected form's by a median of 21%, and had the other sign for 6. In the projected form, second variation came within 10% of self-consistent runs for 56 of the 58 of those that had both."}, "notes": ["The anisotropy field is 2K/M, the magnetic hardness is √(K/μ₀M²), and the bound on the energy product is for a coercivity as large as that field.", "The anisotropy is for 0 K, and includes the dipolar energy. We haven't tested the orbital moments against measurements.", "An element's sites are numbered as they come in the structure.", "The remaining notes are on the crystal's structure and ground state.", "r²SCAN puts the magnetic metals Cr, Fe and Co too low in energy beside many of their compounds, so one that has been made can seem unstable, most of all where that element is among its competing phases.", "r²SCAN can give a metal moments that are too large, or that the real one lacks, and can choose the wrong order."], "caution": "The crystal's structure or ground state is in some doubt; see the notes after the results.", "values": {"anisotropy_constant_MJ_per_m3": 0.24, "anisotropy_energy_meV_per_magnetic_atom": 0.12, "easy_axis": "c", "direction_is_clear_of_the_k_point_error": true, "anisotropy_field_T": 1.0, "magnetic_hardness_parameter": 0.93, "bound_on_the_energy_product_kJ_per_m3": 69, "spin_magnetisation_T": 0.59, "orbital_moments_μB": {"spins along c": {"Co": 0.082, "Rh1": 0.011, "Rh2": 0.071}, "spins along a": {"Co": 0.076, "Rh1": 0.012, "Rh2": 0.063}}}, "structure": {"cell": {"a": 2.979, "c": 8.945}, "sites": [["Co", "1a", 0, 0, 0], ["Rh", "1d", 0.5, 0.5, 0.5], ["Rh", "2h", 0.5, 0.5, 0.1614], ["Zn", "2g", 0, 0, 0.3344]], "relaxed_in": "r²SCAN", "starting_structure": "a calculated one from the Alexandria database"}, "ground_state": {"method": "r²SCAN", "program": "dft", "energy_above_hull_meV_per_atom": 8, "magnetic_order": "ferromagnetic"}, "notes_on_the_results": {"notes": ["Spin–orbit coupling is added to the collinear state by second variation. In r²SCAN the spin moments within atomic spheres are Co 2.45, Rh1 0.17, Rh2 0.78 μB. The magnetic atoms are taken to be those of Co.", "The easy axis is c. Spins at right angles to it, along a, cost 0.117 meV per magnetic atom more, so K = 0.237 MJ/m³, to within about 0.071 from the k-points and how they are summed.", "In meV per magnetic atom, the energy along a less that along c is made of +0.177 from spin–orbit coupling in second variation with smearing, +0.013 from removing the smearing and −0.072 from the dipolar fields between the atoms (without a sample's shape). Half the change in each element's spin–orbit energy is Co +0.181, Rh −0.005, Zn −0.004. That splits what two elements cause together equally between them, and would add up to the first part if second order were exact.", "Orbital moments are means over a site's atoms, projected on orthogonalised (Löwdin) atomic orbitals, in second variation, and positive where parallel to the atom's spin.", "The dipolar part is summed over the spin density of the run without spin–orbit coupling. It leaves out each atom's field on itself, taking an atom to be all the points that lie nearest to it.", "In its projected form, r²SCAN sees the spin density only along the direction that is being tested, so a tilt of the spins away from that direction has no exchange field.", "The finest k-mesh has 3,888 points. The directions' energies are summed on it by tetrahedra, which have no smearing but converge more slowly with the k-mesh. The density, the spin and orbital moments and the elements' shares have a Gaussian smearing of 0.1 eV. The PAW data and the cutoff, of 561 eV, are the defaults of the DFT code.", "The remaining notes are on the crystal's structure and ground state.", "The ground state leaves out spin–orbit coupling, which is strong on Rh, and can change or remove the moments, and with them the order and any gap."]}, "run_times": {"this_property": ["r²SCAN single point (6 atoms, 486 k-points, spin-polarised): 18 s on 4 vCPUs (Intel Xeon).", "NumPy and SciPy, dipolar sum over the spin density: 4 s on 4 vCPUs (Intel Xeon).", "r²SCAN single point with force-theorem magnetic anisotropy, continued from the converged state (6 atoms, 486 k-points, 3,888-point k-mesh for the non-self-consistent bands, spin-polarised): 2.1 min on 4 vCPUs (Intel Xeon).", "Together these used 9.8 vCPU-minutes."]}}